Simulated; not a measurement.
{"formula": "Cu3ScTe4", "space_group": "P-43m", "property": "Bader charges", "method": {"name": "r²SCAN+rVV10, with Bader's analysis of the density", "program": "our DFT code", "known_error": "In our tests on over 100 crystals, our DFT code's and VASP's mean charges of an element differed by 0.01 e in the median, and by about 0.3 e at most, in perchlorates, where our DFT code's match a calculation with all the electrons."}, "notes": ["A Bader charge is not an oxidation state: in a salt it's usually smaller, and in an alloy it also counts how the atoms share the space.", "Our own script averages the atoms' charges, and gives any maximum of the density on a bond between two like atoms of a non-metal or metalloid to those atoms.", "Electrons between the atoms, as in an electride, count as an atom's unless the density has a maximum there.", "The values leave out spin–orbit coupling."], "values": {"mean_charges_e": {"Cu": 0.09, "Sc": 1.59, "Te": -0.47}, "mean_basin_volumes_Å3": {"Cu": 16.8, "Sc": 11.3, "Te": 35.1}}, "structure": {"cell": {"a": 5.87}, "sites": [["Cu", "3c", 0, 0.5, 0.5], ["Sc", "1b", 0.5, 0.5, 0.5], ["Te", "4e", 0.2292, 0.2292, 0.2292]], "relaxed_in": "r²SCAN+rVV10", "starting_structure": "a calculated one from the Alexandria database"}, "ground_state": {"method": "r²SCAN+rVV10", "program": "our DFT code", "energy_above_hull_meV_per_atom": 116, "magnetic_order": "none"}, "run_times": {"this_property": ["Our DFT code, r²SCAN+rVV10 single point with Bader charges (8 atoms, 500 k-points): 27 s on 4 vCPUs (Intel Xeon)."]}}